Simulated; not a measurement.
{"formula": "Ba3P2S8", "space_group": "P-3m1", "property": "dielectric response", "method": {"name": "r²SCAN perturbation theory for the field, and r²SCAN+rVV10 finite displacements for the vibrations, at 0 K", "program": "dft", "known_error": "In our tests against measurements, in r²SCAN, electronic permittivities of main-group and closed-shell compounds were typically 4% too high (65 crystals)."}, "notes": ["The indices and the reflectance, at normal incidence, hold well below the gap and above the vibrations, and the polarisability is by Clausius and Mossotti's relation. A single permittivity is a mean over directions, and the single index and the reflectance follow from the mean electronic permittivity. The principal indices are listed lowest first, and the birefringence is their spread.", "Tensors have x along a and y in the plane of a and b, and a Born tensor is that of the atom at its site's listed position, with a row for each direction of the field. An element's sites are numbered in the structure's order.", "The listed frequencies are harmonic, at Γ and transverse, with each degenerate set given once, and a negative one is imaginary. Stability away from Γ wasn't calculated.", "The remaining notes are on the crystal's structure and ground state.", "The gap in r²SCAN+rVV10 is typically 20 to 30% too narrow, by our tests."], "structure": {"cell": {"a": 6.623, "c": 8.668}, "sites": [["Ba", "1a", 0, 0, 0], ["Ba", "2d", "1/3", "2/3", 0.3688], ["P", "2d", "1/3", "2/3", 0.7828], ["S", "2d", "1/3", "2/3", 0.0149], ["S", "6i", 0.1689, 0.8311, 0.692]], "relaxed_in": "r²SCAN+rVV10", "starting_structure": "a calculated one from the Materials Project"}, "values": {"static_permittivity": null, "electronic_permittivity": 4.83, "ionic_permittivity": null, "refractive_index": 2.2, "principal_refractive_indices": [2.191, 2.191, 2.214], "birefringence": 0.023, "reflectance_below_the_gap": 0.14, "electronic_polarisability_Å3_per_formula_unit": 44.1, "static_permittivity_tensor": null, "electronic_permittivity_tensor": [[4.8, 0, 0], [0, 4.8, 0], [0, 0, 4.9]], "born_charges_e": [{"site": "Ba1", "mean": 2.86, "tensor": [[2.96, 0, 0], [0, 2.96, 0], [0, 0, 2.68]]}, {"site": "Ba2", "mean": 2.84, "tensor": [[2.63, 0, 0], [0, 2.63, 0], [0, 0, 3.28]]}, {"site": "P", "mean": 2.7, "tensor": [[2.45, 0, 0], [0, 2.45, 0], [0, 0, 3.19]]}, {"site": "S1", "mean": -1.75, "tensor": [[-1.05, 0, 0], [0, -1.05, 0], [0, 0, -3.15]]}, {"site": "S2", "mean": -1.74, "tensor": [[-2.04, 0.36, -0.19], [0.36, -1.63, 0.11], [-0.15, 0.09, -1.55]]}], "infrared_active_frequencies_cm-1": [-37, 62, 97, 115, 133, 190, 263, 295, 445, 559, 599], "permittivity_that_each_adds": null, "other_optical_frequencies_cm-1": [65, 83, 88, 97, 98, 106, 145, 196, 260, 304, 445, 548, 598], "highest_polar_longitudinal_frequency_cm-1": 634}, "ground_state": {"method": "r²SCAN+rVV10", "program": "dft", "energy_above_hull_meV_per_atom": 0, "magnetic_order": "none"}, "notes_on_the_results": {"notes": ["The static permittivity is too unsure to count as a result. A vibration at Γ is imaginary, at 37i cm⁻¹, so in r²SCAN+rVV10 the crystal would distort, unless zero-point motion or heat holds it. The ions' response holds only at a minimum. Moving the atoms along the vibration at 37i cm⁻¹ would lower the space group to Cm or C2, or further, depending on how its components are combined. From the electrons and the real vibrations alone, the static permittivity would be 8.26 in the plane of a and b and 9.94 along c, with a mean of 8.82.", "The lowest optical vibration's kinetic energy is 59% S and 38% Ba, and the highest one's 63% P and 37% S.", "By site, the lowest vibration's kinetic energy is 48% S1, 37% Ba1 and 11% S2.", "The structure's symmetry forbids piezoelectricity."]}, "run_times": {"this_property": ["r²SCAN+rVV10 finite-difference Γ-point phonons with their ground state (13 atoms, 48 k-points): 49 s on 16 vCPUs (AMD EPYC).", "r²SCAN DFPT permittivity and Born charges with their ground state (13 atoms, 48 k-points, 48-point k-mesh for the density and further k-points of its own for the field's response): 20 s on 16 vCPUs (AMD EPYC).", "Together these used 18 vCPU-minutes."]}}